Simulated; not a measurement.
{"formula": "Ti0.897Zr0.103S2", "space_group": "P-3m1", "property": "random alloy", "of": {"alloy": "Ti1-xZrxS2", "x": 0.103}, "method": {"name": "r²SCAN+rVV10 on a special quasirandom cell of 117 atoms, at 0 K and without the entropy of mixing; the gap is HSE06's without spin–orbit coupling, self-consistent on one k-point, plus what a dense mesh adds in the end members, and with degenerate band edges averaged", "program": "The DFT code, and icet 4.0 for the arrangement"}, "notes": ["A point with no name holds a band edge of an end member, and in the alloy may lie on a valley's slope.", "In our tests two codes' mixing energies differed by up to 1.3 meV per atom, which here would be 0.04 eV in the interaction parameter.", "The cell holds only 4 Zr atoms, so it is a rough stand-in for a random alloy, above all for the bowing.", "The distances are means over each shared site's 6 nearest atoms.", "The formation energy is relative to ω-Ti (lower in r²SCAN+rVV10 than its usual form), ω-Zr (lower in r²SCAN+rVV10 than its usual form) and orthorhombic S₈.", "Our list of phases has no other structure of this formula, so none was compared.", "Coordinates of k are in the reciprocal axes of the conventional cell."], "structure": {"cell": {"a": 3.44, "c": 5.755}, "sites": [[{"Ti": 0.897, "Zr": 0.103}, "1a", 0, 0, 0], ["S", "2d", "1/3", "2/3", 0.2449]], "relaxed_in": "r²SCAN+rVV10", "starting_structure": "one between the relaxed TiS2 and ZrS2, both begun in the structure of TiS2, which is a measured one from the Crystallography Open Database"}, "values": {"band_gap_eV": 0.75, "band_gap_with_spin_orbit_eV": null, "gap_type": "indirect", "valence_top_at": "Γ", "conduction_bottom_at": "L", "least_direct_gap_eV": 1.28, "gaps_to_the_conduction_edge_at_other_points_eV": {"near k = (0, 0.35, 0.33)": 0.93}, "bowing_at_this_x_eV": -0.26, "end_members_gaps_in_this_structure_eV": {"TiS2": 0.62, "ZrS2": 1.67}, "mixing_energy_meV_per_atom": 7.5, "interaction_parameter_eV_per_shared_site": 0.244, "formation_energy_eV_per_atom": -1.536, "density_g_per_cm3": 3.28, "volume_Å3_per_atom": 19.66, "volume_above_vegards_law_percent": 0.1, "mean_nearest_neighbour_distances_Å": {"Ti–S": 2.42, "Zr–S": 2.53}}, "ground_state": {"method": "r²SCAN+rVV10", "program": "dft", "energy_above_hull_meV_per_atom": 7}, "notes_on_the_results": {"notes": ["The gap with spin–orbit coupling has no value, since an end member's gap in r²SCAN+rVV10 is too narrow for the coupling's change to be told. Taken as it stands, the coupling's change of −0.03 eV would give 0.72 eV.", "The structure is the supercell's average, in TiS2's symmetry, and the atoms lie up to 0.15 Å from its sites. A learned potential took the relaxation's first steps, and DFT finished it."], "on_the_method": {"known_error": "In our tests on 27 semiconductors to which it gave under 1 eV, HSE06 missed the measured gap by 0.2 eV on average."}}, "run_times": {"this_property": ["r²SCAN+rVV10 single point, 9 runs: from 3 s (3 atoms, 243 k-points, light settings) to 25 s (6 atoms, 144 k-points, spin-polarised, light settings) on 4 vCPUs (Intel Xeon), summing to 74 s.", "r²SCAN+rVV10 relaxation, 4 runs (3 atoms): from 10 s (847 k-points, 3 steps) to 51 s (375 k-points, 11 steps) on 4 vCPUs, summing to 94 s.", "r²SCAN+rVV10 relaxation (117 atoms, 2×2×2 k-mesh, 8 steps): 31 min on 16 vCPUs (Intel Xeon).", "r²SCAN+rVV10 single point with band energies, 7 runs (3 atoms): from 3 s (450 k-points, bands at 20 k-points) to 6 s (39 k-points, bands at 6 k-points) on 4 vCPUs, summing to 30 s.", "r²SCAN+rVV10 single point with band energies (117 atoms, 1 k-point, bands at 14 k-points): 12 min on 16 vCPUs (Intel Xeon).", "The learned potential PET-MAD, first guess at the structure, which DFT may not use (3 atoms): 11 s on 4 vCPUs (AMD EPYC).", "The learned potential PET-MAD, relaxations of the shaken end members, with the choice of their supercell (117 atoms): 53 s on 4 vCPUs (AMD EPYC).", "HSE06 single point with band energies, 4 runs (3 atoms, bands at 6 k-points): from 19 s to 30 s (both of those: 39 k-points) on 16 vCPUs, summing to 1.7 min.", "icet and the learned potential PET-MAD, search for a special quasirandom structure, and its relaxation to start DFT from (117 atoms): 61 s on 4 vCPUs (AMD EPYC).", "r²SCAN+rVV10+SOC single point with band energies, 2 runs (3 atoms, 39 k-points, bands at 6 k-points): 16 to 17 s each on 4 vCPUs (Intel Xeon).", "HSE06 single point with unfolded bands (117 atoms, 1 k-point, bands at 5 k-points): 48 min on 32 vCPUs (AMD EPYC).", "Together these used 38 vCPU-hours.", "Its runs, timed or not, include those on its pure end members."]}}